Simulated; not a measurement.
{"formula": "PbGeI4", "space_group": "C2/m", "property": "refractive index and optical absorption", "method": {"name": "r²SCAN+rVV10 by independent particles, moved to HSE06's gap, without excitons, local fields, phonons or spin–orbit coupling", "program": "dft", "known_error": "In our tests on 54 crystals with direct gaps over 1.2 eV, it missed the refractive index measured below the gap by 3% on average, while Abbe numbers were about a quarter too high, and absorption near the edge was often only half the measured."}, "notes": ["Local fields would lower the index and the absorption most for light polarised perpendicular to its layers. In our tests on four layered semiconductors, that index less the one within the layers was 0.2 to 0.6 too high, so a large birefringence may be half the real one, and a small one many times too small or of the wrong sign. If p, d or f levels of Pb and I form a band edge, spin–orbit coupling mixes them, which can brighten a weak or forbidden transition, though not one that parity forbids, and can shrink the spread between polarisations.", "The onsets share the error of HSE06's gap. In our tests on ten halides of Tl or Pb, HSE06 without spin–orbit coupling missed the measured gap by 0.3 eV on average, either way.", "In our tests on five halides of Tl or Pb, HSE06's gap with the coupling was 0.4 to 1.0 eV narrower than the measured one.", "Coordinates of k are in the reciprocal axes of the conventional cell.", "The remaining notes are on the crystal's structure and ground state.", "Without spin–orbit coupling, the gap in r²SCAN+rVV10 of a halide of Tl or Pb is typically about 10% too narrow.", "With spin–orbit coupling a gap in r²SCAN+rVV10 is usually too narrow, so it needn't be nearer the real one than the gap without."], "caution": "Some of these results are doubtful; see the notes after them.", "structure": {"cell": {"a": 14.219, "b": 4.362, "c": 7.69, "beta": 100.65}, "sites": [["Pb", "2a", 0, 0, 0], ["Ge", "2d", 0, 0.5, 0.5], ["I", "4i", 0.1258, 0, 0.3931], ["I", "4i", 0.367, 0, 0.1438]], "relaxed_in": "r²SCAN+rVV10", "starting_structure": "a calculated one from the Alexandria database"}, "values": {"refractive_index_at_long_wavelengths": 2.6, "electronic_permittivity": 6.74, "refractive_index_at_589_nm": 2.84, "refractive_index_at_589_nm_by_polarisation": {"perpendicular to the bc plane": 2.76, "along b": 2.87, "along c": 2.89}, "birefringence_at_long_wavelengths": 0.087, "birefringence_at_589_nm": 0.126, "abbe_number": null, "onset_of_direct_absorption_at_1_per_μm_eV": 2.97, "onset_above_band_gap_eV": 0.24, "onset_of_direct_absorption_at_10_per_μm_eV": 3.31, "direct_absorption_at_589_nm_per_μm": 0, "efficiency_of_an_ideal_solar_cell_0.5_μm_thick_by_direct_absorption_percent": 5.4}, "ground_state": {"method": "r²SCAN+rVV10", "program": "dft", "energy_above_hull_meV_per_atom": 11, "magnetic_order": "none"}, "notes_on_the_results": {"notes": ["Every transition is moved up by 0.40 eV, which makes the least direct gap 2.74 eV, as in HSE06. That is also its band gap, to within 0.02 eV.", "The transition across r²SCAN+rVV10's least direct gap, at the zone-boundary point k = (1, 0, 0), is weak: its Kane energy 2|p|²/m is 0.81 eV, as a mean over polarisations. The first transition at that point whose mean Kane energy is 1 eV or more lies 0.44 eV higher.", "Some polarisation reaches 1 per μm at 2.79 eV, and at 3.12 eV all of them do, a spread of 0.34 eV. The first polarisation lies perpendicular to the bc plane and the last along b, 90° apart.", "Up to 10 eV, the mean ε₂, smoothed by 0.1 eV, has peaks of 18 at 4.8 eV, 2.3 at 7.1 eV and 4.1 at 8.8 eV.", "The mean index rises by 0.2283 from 656 to 486 nm, for an Abbe number of 8.1, which doesn't count, since the crystal absorbs at or near those wavelengths.", "Sunlight (AM1.5G) offers 3.7 mA/cm² above the band gap of 2.73 eV, of which a film 500 nm thick on a mirror, with no reflection at its front, absorbs 2.4. With only the radiative loss of a perfect absorber with that gap, a film's efficiency would be 5.4%.", "Spin–orbit coupling, which is left out, narrows the least direct gap by 0.49 eV, and may move the onsets by as much. A solar cell's efficiency could be far from this one."]}, "run_times": {"this_property": ["HSE06 single point with band energies (6 atoms, 48 k-points, bands at 3 k-points): 24 s on 16 vCPUs (Intel Xeon).", "r²SCAN+rVV10 single point with independent-particle optics (6 atoms, 80 k-points, 88 bands, k·p interpolation between the k-points): 53 s on 4 vCPUs (Intel Xeon).", "r²SCAN+rVV10 single point with independent-particle optics (6 atoms, 80 k-points, 1 k-point for the optics, 14 empty bands): 36 s on 4 vCPUs (Intel Xeon).", "Together these used 12 vCPU-minutes."]}}